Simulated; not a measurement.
{"formula": "Li2Pt(OH)6", "space_group": "P-3", "property": "Seebeck coefficient against doping and temperature", "of": {"carriers": "electrons"}, "method": {"name": "Boltzmann equation at a constant relaxation time, on r²SCAN's bands with spin–orbit coupling and without rVV10", "program": "The DFT code and BoltzTraP2 26.3.1", "known_error": "In our only tests with gaps over 1 eV in r²SCAN, on three oxides and TiCoSb, whose gaps reach 2.2 eV, it fell short of all 14 measured coefficients, typically by a third."}, "notes": ["BoltzTraP2 interpolated the bands from 211 k-points that symmetry leaves distinct, and misses further points near the edges by about 1 meV.", "Each mass is that of one parabolic band with as many electrons and the same conductivity or Seebeck coefficient.", "The values without an axis are for grains of all orientations side by side.", "While one sign of carrier conducts, the coefficient depends on how the relaxation time changes with energy, and not on its length. The second set of values has scattering in proportion to the density of states, which in doped crystals missed measurements by more, nearly always falling short, and sometimes had the wrong sign.", "Doping only moves the Fermi level in the static crystal's bands, which is crude at 10²¹ per cm³. Phonon drag and polarons are left out, and whether the crystal can be so doped or so heated isn't calculated.", "The remaining notes are on the crystal's structure and ground state.", "In our tests on compounds of Rh, Ir, Pd, Pt or Au with oxygen or a halogen, the gap in r²SCAN+rVV10 was typically 30 to 50% narrower than HSE06's, which may itself be too wide."], "caution": "Some of these results are doubtful; see the notes after them.", "values": {"net_doping_per_cm3": [1e+18, 1e+19, 1e+20, 1e+21], "seebeck_coefficient_microvolt_per_K": {"300 K": [-666, -468, -273, -101], "600 K": [-754, -555, -358, -172], "900 K": [-808, -610, -412, -221]}, "seebeck_coefficient_with_scattering_by_density_of_states_microvolt_per_K": {"300 K": [-611, -414, -222, -70], "600 K": [-701, -503, -306, -123], "900 K": [-753, -554, -357, -166]}, "seebeck_coefficient_by_axis_microvolt_per_K": {"a": {"300 K": [-662, -464, -270, -99], "600 K": [-754, -556, -359, -175], "900 K": [-812, -613, -416, -226]}, "c": {"300 K": [-670, -472, -277, -103], "600 K": [-754, -555, -358, -169], "900 K": [-804, -605, -407, -215]}}, "conductivity_over_relaxation_time_1e18_per_ohm_m_s": {"300 K": [0.019, 0.19, 1.8, 16], "600 K": [0.016, 0.16, 1.5, 14], "900 K": [0.013, 0.13, 1.3, 12]}, "conductivity_over_relaxation_time_by_axis_1e18_per_ohm_m_s": {"a": {"300 K": [0.016, 0.16, 1.5, 13], "600 K": [0.013, 0.13, 1.2, 11], "900 K": [0.011, 0.11, 1.1, 10]}, "c": {"300 K": [0.025, 0.25, 2.5, 23], "600 K": [0.021, 0.21, 2.1, 19], "900 K": [0.018, 0.18, 1.8, 17]}}, "fermi_level_above_the_conduction_band_bottom_eV": {"300 K": [-0.14, -0.08, -0.02, 0.08], "600 K": [-0.33, -0.21, -0.09, 0.05], "900 K": [-0.55, -0.37, -0.19, 0.0]}, "conductivity_mass_in_electron_masses": {"300 K": [1.5, 1.5, 1.5, 1.8], "600 K": [1.8, 1.8, 1.8, 2.0], "900 K": [2.1, 2.1, 2.2, 2.3]}, "seebeck_mass_in_electron_masses": {"300 K": [3.8, 3.8, 3.8, 3.6], "600 K": [3.8, 3.8, 3.8, 3.8], "900 K": [3.8, 3.8, 3.8, 3.8]}, "highest_power_factor_over_relaxation_time_1e10_W_per_m_K2_s": {"300 K": 19, "600 K": 42, "900 K": 60}, "doping_at_that_power_factor_per_cm3": {"300 K": 4e+20, "600 K": 1e+21, "900 K": 1e+21}, "seebeck_coefficient_at_that_power_factor_microvolt_per_K": {"300 K": -158, "600 K": -172, "900 K": -221}, "gap_of_these_bands_eV": 3.07}, "structure": {"cell": {"a": 5.315, "c": 4.45}, "sites": [["Li", "2d", "1/3", "2/3", 0.0447], ["Pt", "1a", 0, 0, 0], ["O", "6g", -0.0073, 0.3168, 0.2423], ["H", "6g", 0.138, 0.7743, 0.5879]], "relaxed_in": "r²SCAN+rVV10", "starting_structure": "a calculated one from the Materials Project"}, "ground_state": {"method": "r²SCAN+rVV10", "program": "dft", "energy_above_hull_meV_per_atom": 0, "magnetic_order": "none"}, "notes_on_the_results": {"notes": ["The bands have a gap of 3.07 eV, against a gap of 3.10 eV without spin–orbit coupling.", "Within 0.3 eV of their bottom, the conduction bands have minima at L (3 valleys). Valleys with a barrier of under 15 meV between them count as one.", "The highest power factor is sought among the dopings of 10¹⁷ to 10²¹ per cm³ that give the coefficient the carriers' own sign, and leave the Fermi level within 0.5 eV of the gap. At 600 and 900 K it is still rising at one of those limits."]}, "run_times": {"this_property": ["r²SCAN single point, 2 runs (15 atoms): 7 s (96 k-points) and 12 s (384 k-points) on 4 vCPUs (AMD EPYC).", "r²SCAN single point with band energies, 3 runs (15 atoms, 96 k-points): from 8 s (bands at 64 k-points) to 16 s (bands at 116 k-points) on 4 vCPUs (AMD EPYC), summing to 32 s.", "r²SCAN+SOC single point with band energies, 2 runs (15 atoms, 96 k-points): 7 s (bands at 74 k-points) and 12 s (bands at 177 k-points) on 16 vCPUs (AMD EPYC).", "BoltzTraP2, band interpolation and Boltzmann transport (15 atoms, 5 bands, 211 irreducible k-points): 6 s on 4 vCPUs (Intel Xeon).", "BoltzTraP2, band interpolation and search for valleys (15 atoms, 5 bands, 211 irreducible k-points): 2 s on 4 vCPUs (Intel Xeon).", "Together these used 9.0 vCPU-minutes."]}}